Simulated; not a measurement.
{"material": "amorphous Si₈₉Zr₁₁ oxide", "nominal_atomic_percent": {"O": 66.67, "Si": 29.67, "Zr": 3.67}, "how_its_cells_were_made": "The learned potential PET-MAD-S 1.6 cooled 6 melts of about 100 atoms (starting temperature 4200 to 4500 K) at 92 to 99 K/ps, with its pressure corrected to DFT's, to 45% of their starting temperature, and then to 300 K in a few ps. VASP, in r²SCAN+rVV10 without spin, then relaxed each glass's atoms and volume at 0 K. Springs kept the hot anions from pairing. So fast a quench leaves more disorder than a real glass has, and the composition may really crystallise or unmix.", "cell": "Number 6 of 6. One cell's values scatter about the glass's.", "atoms_in_the_cell": {"O": 66, "Si": 29, "Zr": 4}, "structure": {"method": "A learned potential's quench, last relaxed in r²SCAN+rVV10 by our DFT code.", "cubic_cell_side_angstrom": 11.511, "positions_angstrom": {"O": [[1.33, 8.74, 6.71], [10.3, 8.84, 7.47], [7.54, 1.21, 2.6], [0.56, 2.68, 0.62], [4.38, 3.73, 3.6], [4.93, 0.72, 1.87], [10.98, 5.84, 8.33], [3.85, 7.94, 6.32], [7.3, 4.21, 7.02], [8.11, 11.29, 9.65], [8.16, 8.39, 4.87], [8.83, 6.22, 6.08], [2.67, 3.26, 10.65], [0.02, 5.56, 2.64], [11.32, 10.5, 5.47], [9.57, 3.84, 2.79], [0.79, 0.29, 10.26], [2.59, 5.74, 3.24], [5.2, 7.98, 1.32], [6.0, 3.01, 1.51], [9.06, 9.85, 2.9], [6.96, 1.83, 8.39], [6.98, 3.75, 3.88], [3.81, 1.16, 8.5], [10.81, 8.79, 1.33], [5.23, 2.53, 6.62], [10.77, 7.89, 5.14], [1.26, 9.75, 2.79], [9.47, 5.77, 0.96], [2.97, 2.6, 1.7], [2.75, 10.03, 5.02], [5.56, 10.98, 9.12], [4.24, 3.78, 8.66], [4.94, 7.48, 3.99], [2.67, 0.33, 0.59], [1.55, 7.43, 1.54], [6.94, 0.84, 0.14], [6.43, 9.49, 3.18], [6.11, 6.45, 6.14], [9.69, 0.46, 6.71], [11.42, 3.34, 9.15], [1.43, 9.59, 0.11], [7.73, 6.54, 8.27], [3.11, 10.52, 9.92], [3.54, 10.24, 7.43], [3.8, 5.48, 5.44], [2.72, 0.4, 3.21], [9.51, 7.4, 10.37], [9.1, 10.67, 0.45], [1.95, 3.6, 4.6], [7.21, 6.26, 11.17], [0.5, 4.1, 6.73], [1.9, 4.93, 0.91], [7.69, 1.87, 5.86], [8.31, 8.18, 1.03], [9.42, 1.58, 11.04], [7.87, 11.01, 4.81], [2.63, 2.67, 6.89], [5.69, 5.42, 2.1], [0.57, 1.56, 5.85], [3.86, 9.58, 2.73], [1.93, 5.04, 8.87], [7.25, 11.07, 7.22], [9.25, 6.41, 3.49], [4.05, 5.57, 10.57], [10.04, 1.21, 4.3]], "Si": [[3.99, 2.53, 7.68], [3.22, 4.49, 9.71], [3.35, 1.03, 1.86], [4.68, 6.85, 5.46], [9.29, 7.23, 4.86], [3.99, 11.09, 8.71], [6.92, 0.19, 8.66], [9.32, 9.39, 1.39], [11.31, 9.03, 6.21], [8.64, 6.88, 0.11], [0.89, 8.9, 1.46], [2.03, 3.35, 0.63], [7.84, 9.67, 3.93], [1.37, 2.97, 5.97], [8.4, 0.34, 11.14], [5.12, 8.59, 2.81], [0.47, 4.59, 8.29], [1.47, 5.93, 2.1], [2.63, 10.31, 3.46], [2.86, 9.21, 6.39], [3.18, 4.6, 4.23], [5.79, 3.99, 2.82], [10.85, 0.55, 5.53], [6.34, 1.42, 1.53], [1.97, 10.95, 10.96], [7.4, 5.84, 6.86], [9.94, 5.37, 2.45], [6.78, 2.69, 7.0], [8.18, 0.28, 6.15]], "Zr": [[8.53, 2.45, 3.73], [5.41, 6.28, 0.39], [11.27, 1.95, 10.52], [9.61, 7.21, 8.44]]}}, "density": {"method": "The volume that VASP's r²SCAN+rVV10 gave after the learned potential's quench.", "known_error": "It was 4% from the measured density (root mean square) in 45 oxide glasses and dense films.", "g_per_cm3": 2.43}, "thermal_conductivity": {"method": "Calculated by the harmonic theory of Allen and Feldman, in r²SCAN+rVV10 without spin, by our plane-wave PAW DFT code. That relaxed the cell's atoms again at its volume, to 0.003 eV/Å, and found its force constants by perturbation theory, at 500 eV and Γ. They were interpolated to 4×4×4 wavevectors, with the long-ranged forces of the Born charges. A mode's diffusivity sums its couplings to the others by the heat flux, and we gave that sum's delta function a Gaussian's standard deviation of 1.5 meV, which is four spacings of the lower half of the modes. The modes have Bose–Einstein statistics, and the structure is frozen at every temperature. Anharmonicity, the long free paths of sound waves, any electrons' heat and a film's interfaces are left out.", "known_error": "It usually reads low, and it failed its check on films. For about 55 bulk oxide glasses at room temperature, it gave a median 0.8 of the measured value, and 0.65 to 1.1 for eight in ten. About a quarter of those were measured as diffusivities, which we multiplied by our own heat capacities. For 19 oxide and nitride films the median was 0.8 too, but that range was 0.5 to 1.6, and it predicted the changes between one laboratory's films no better than assuming none. In–Zn and In–Ga–Zn oxides read 0.45 to 0.75, and no oxide of Hf or Zr could be checked. Other temperatures are nearly unchecked, and the cold values can be much lower still, as Si₃N₄'s was at 100 K.", "cautions": ["Some of these results are doubtful; see the notes after them."], "at_300_k_w_per_m_k": 0.87, "along_x_y_and_z_at_300_k_w_per_m_k": [0.942, 0.933, 0.733], "by_temperature_w_per_m_k": {"100 K": 0.473, "150 K": 0.633, "200 K": 0.739, "250 K": 0.814, "300 K": 0.87, "400 K": 0.946, "500 K": 0.995, "600 K": 1.03}, "notes_on_the_results": {"cautions": ["In this cell, some interpolated modes away from Γ are imaginary, and are left out."]}}, "dielectric_response": {"method": "Perturbation theory in r²SCAN+rVV10 by our DFT code, on a shifted 2×2×2 mesh, with the ions' part from the harmonic modes at Γ. One soft mode can dominate that part in a cell.", "known_error": "These weren't themselves checked against measurements. In 356 oxide cells both constants were a median 2% above those of a method in VASP, whose static constant erred by about 25% against measured oxides. That one was 1.6 to 1.8 times too high for five of nine films with much La or Zr, and only 0.4 to 0.6 of the four highest measured constants, those of Nb₂O₅, SrTa₂O₆, LaLuO₃ and a bismuth borate.", "electronic_dielectric_constant": 2.29, "static_dielectric_constant": 4.4, "mean_born_charges_e": {"O": -1.71, "Si": 3.34, "Zr": 4.01}}, "run_times": ["r²SCAN+rVV10 relaxation, perturbation theory with a field and Allen–Feldman sums in our DFT code (99 atoms): 430 s on 16 vCPUs (AMD EPYC)."]}